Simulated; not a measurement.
{"formula": "Ba3Ca4Au4", "space_group": "Immm", "property": "Mössbauer parameters", "of": {"nucleus": "197Au"}, "method": {"name": "r²SCAN", "program": "dft", "known_error": "Those of linear gold(I) were 11 to 38% too small, and those of square-planar gold(III) up to 1.9 mm/s off, most of all where the measured one is near zero."}, "notes": ["Spin–orbit coupling is left out, which can move the gradients at and beside Au. In our tests it moved some heavy elements' by next to nothing, and Bi's in Bi₂Se₃ by over half.", "The line was fitted to shifts from −1.47 to +2.45 mm/s, so one outside that range may be further off."], "values": {"sites": {"Au1": {"isomer_shift_mm_per_s": null, "quadrupole_splitting_mm_per_s": -1.04, "Vzz_1e21_V_per_m2": -9.32, "asymmetry": 0.56, "Vzz_axis": "along c"}, "Au2": {"isomer_shift_mm_per_s": null, "quadrupole_splitting_mm_per_s": 1.24, "Vzz_1e21_V_per_m2": 11.4, "asymmetry": 0.38, "Vzz_axis": "along a"}}}, "structure": {"cell": {"a": 4.374, "b": 9.466, "c": 17.6}, "sites": [["Ba", "2a", 0, 0, 0], ["Ba", "4j", 0.5, 0, 0.3965], ["Ca", "8l", 0, 0.3121, 0.3255], ["Au", "4h", 0, 0.2211, 0.5], ["Au", "4i", 0, 0, 0.2443]], "relaxed_in": "r²SCAN", "starting_structure": "a calculated one from the Alexandria database"}, "ground_state": {"method": "r²SCAN", "program": "dft", "energy_above_hull_meV_per_atom": 38, "magnetic_order": "none"}, "notes_on_the_results": {"notes": ["The parameters are for atoms at rest. Velocities are for the γ ray of 77.3 keV. The splitting has the sign of eQVzz, for the ground level's tabulated quadrupole moment Q of +547 mb (Stone, IAEA, INDC(NDS)-0833, 2021). A site's number counts its element's sites in the structure's order.", "At Au1 the isomer shift comes out as +7.27 mm/s.", "At Au2 the isomer shift comes out as +6.85 mm/s.", "By Löwdin's projections in the DFT code, Au1's d orbitals hold 9.72 electrons, and dxy + dx²−y² − (dxz + dyz)/2 − dz² is +0.01, with z along the axis of Vzz; Au2's d orbitals hold 9.68 electrons, and dxy + dx²−y² − (dxz + dyz)/2 − dz² is +0.01, with z along the axis of Vzz. These counts move charge from anions to cations, so they compare only between sites with like neighbours, and to about 0.03 electron. A positive imbalance makes Vzz more positive, but uneven p orbitals, which aren't counted, often outweigh it.", "The isomer shift is against a source in Pt, from the density at the nucleus by a straight line that is fitted to the measured shifts of 12 sites. It misses those by nearly a fifth of their range, so the shift isn't given as a value."]}, "run_times": {"this_property": ["r²SCAN single point with electric field gradients (11 atoms, 512 k-points): 86 s on 4 vCPUs (Intel Xeon).", "r²SCAN single point with electric field gradients on a coarser k-mesh as a check (11 atoms, 288 k-points): 75 s on 4 vCPUs (Intel Xeon).", "r²SCAN single point (11 atoms, 288 k-points): 13 s on 16 vCPUs (AMD EPYC).", "Together these used 14 vCPU-minutes."]}}